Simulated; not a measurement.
{"formula": "Li2CaNiF6", "space_group": "R3", "property": "Bader charges", "method": {"name": "r²SCAN+U (U = 2.4 eV on Ni), with Bader's analysis of the density", "program": "our DFT code", "known_error": "In our tests on over 100 crystals, our DFT code's and VASP's mean charges of an element differed by 0.01 e in the median, and by about 0.3 e at most, in perchlorates, where our DFT code's match a calculation with all the electrons."}, "notes": ["A Bader charge is not an oxidation state: in a salt it's usually smaller, and in an alloy it also counts how the atoms share the space.", "Our own script averages the atoms' charges, and gives any maximum of the density on a bond between two like atoms of a non-metal or metalloid to those atoms.", "The remaining notes are on the crystal's structure and ground state.", "In our tests on five chlorides and bromides, the gap in r²SCAN with a U was up to 1.5 eV too narrow. We have tested no fluoride, whose gap may be several eV too narrow.", "r²SCAN+U can choose the wrong magnetic order, or give one to a crystal that really has none."], "caution": "The crystal's structure or ground state is in some doubt; see the notes after the results.", "values": {"mean_charges_e": {"Li": 0.92, "Ca": 1.68, "Ni": 1.49, "F": -0.83}, "mean_basin_volumes_Å3": {"Li": 3.0, "Ca": 11.6, "Ni": 9.0, "F": 14.1}}, "structure": {"cell": {"a": 5.212, "c": 14.189}, "sites": [["Li", "3a", 0, 0, 0], ["Li", "3a", 0, 0, 0.4896], ["Ca", "3a", 0, 0, 0.2106], ["Ni", "3a", 0, 0, 0.6987], ["F", "9b", 0.0088, 0.3446, 0.7675], ["F", "9b", 0.0194, 0.6235, 0.2738]], "relaxed_in": "r²SCAN+U (U = 2.4 eV on Ni)", "starting_structure": "a calculated one from the Alexandria database"}, "ground_state": {"method": "r²SCAN+U", "program": "our DFT code", "energy_above_hull_meV_per_atom": 56, "magnetic_order": "ferromagnetic", "kind_of_order_is_decided_in_this_method": false}, "notes_on_the_results": {"notes": ["The remaining notes are on the crystal's structure and ground state.", "The magnetic order is undecided, since the lowest states are too close to rank with confidence."]}, "run_times": {"this_property": ["Our DFT code, r²SCAN+U single point with Bader charges (10 atoms, 8×8×8 k-mesh, spin-polarised): 31 s on 16 vCPUs (Intel Xeon)."]}}